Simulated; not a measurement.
{"formula": "NiPt", "space_group": "R-3m", "property": "surface energy and work function", "of": {"face": "(0 0 0 1)", "terminations": ["Pt, with Ni at 2.12 Å beneath it as cut", "Ni, with Pt at 2.12 Å beneath it as cut"]}, "method": {"name": "r²SCAN on a slab", "program": "dft", "known_error": "In our r²SCAN tests on four faces of Fe and Ni, work functions were 0.25 to 1.0 eV too low, and Fe's mean surface energy matched measurement; other magnets' are untested."}, "notes": ["The slab was started in the crystal's magnetic order, and no other was tried at the face.", "The surface stress is rough: in our test on one face of a metal, it went from 0.8 to 1.9 N/m with the mesh and the thickness.", "The moments are sizes, for each element's outermost atoms, however deep those lie. Each is within a sphere whose radius is about 0.4 of its atom's shortest bond, so a change in that bond at the face changes the value by that alone.", "The cut breaks 47.5 Ni–Pt (2.63 Å) bonds per nm², for the two new faces together.", "The slab's two sides differ, so its energy and stress are their means, and any pair of numbers is in the order of the terminations.", "The slab is bare and stoichiometric. A learned potential (PET-OMat) chose its cut and starting positions, from which r²SCAN relaxed it, with its middle held. A reconstruction may have been missed, and no other thickness was tried.", "The values leave out spin–orbit coupling.", "The remaining notes are on the crystal's structure and ground state.", "r²SCAN can give a metal moments that are too large, or that the real one lacks, and can choose the wrong order."], "caution": "Some of these results are doubtful; see the notes after them.", "values": {"mean_surface_energy_J_per_m2": 1.9, "work_function_eV": [5.1, 4.55], "mean_tensile_surface_stress_averaged_over_directions_N_per_m": 2.3, "outer_atoms_move_out_from_slab_middle_A": [{"Pt": -0.07}, {"Ni": -0.02}], "moment_within_spheres_of_topmost_atoms_μB": [{"Ni": 1.13}, {"Ni": 1.04}], "their_moment_within_spheres_in_the_crystal_μB": [{"Ni": 1.02}, {"Ni": 1.02}]}, "structure": {"cell": {"a": 2.702, "c": 12.707}, "sites": [["Ni", "3a", 0, 0, 0], ["Pt", "3b", 0, 0, 0.5]], "relaxed_in": "r²SCAN", "starting_structure": "a calculated one from the Materials Project", "slab": {"atoms": 8, "thickness_A": 16.9, "surface_cell": {"a": 2.7, "b": 2.7, "gamma": 120.0}}}, "ground_state": {"method": "r²SCAN", "program": "dft", "energy_above_hull_meV_per_atom": 20, "magnetic_order": "ferromagnetic"}, "notes_on_the_results": {"notes": ["The final run lies 0.03 J/m² above the end of the relaxation, so it may be in another state of its spins or orbitals, in which the atoms weren't relaxed.", "The final run leaves forces of up to 0.09 eV/Å, so the moves are rough.", "The remaining notes are on the crystal's structure and ground state.", "The crystal lies 20 meV per atom above another structure of this formula, one from the Materials Project in space group P4/mmm."]}, "run_times": {"this_property": ["The learned potential PET-OMat, first guess at the structure, which DFT may not use (2 atoms): 8 s on 4 vCPUs (AMD EPYC).", "The learned potential PET-OMat, screening and relaxations of candidate slabs, 3 runs (at most 96 atoms): from 19 s (1 face) to 94 s (12 faces) on 16 vCPUs (AMD EPYC), summing to 2.3 min.", "r²SCAN relaxation in a fixed cell, 4 runs (spin-polarised, cell with vacuum): from 20 s (8 atoms, 196 k-points, 4 steps) to 3.1 min (28 atoms, 70 k-points, 6 steps) on 16 vCPUs (AMD EPYC), summing to 6.3 min.", "r²SCAN single point, 4 runs (spin-polarised): from 51 s (4 atoms, 4,060 k-points) to 3.3 min (14 atoms, 240 k-points, cell with vacuum) on 16 vCPUs (AMD EPYC), summing to 7.7 min.", "r²SCAN single point, 4 runs (spin-polarised): from 55 s (2 atoms, 6,400 k-points) to 2.2 min (2 atoms, 7,200 k-points) on 4 vCPUs (AMD EPYC), summing to 6.4 min.", "Together these used 4.8 vCPU-hours.", "These runs were for 4 cuts of its faces together."]}}